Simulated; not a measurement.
{"step": "cyclo[CH2CH2CHCHCH]* → CpH* + H*", "abbreviations": {"CpH": "cyclopentadiene, C5H6"}, "face": "HfN(100)", "about": "Part of a network of reactions for the thermal atomic layer deposition of HfN on itself. The slab was cut from the crystal at rev-vdW-DF2's lattice (a = 4.529 Å), and is 6.9 Å thick, with its lowest 50% of atoms held and Hf and N outermost. In rev-vdW-DF2 it had the lowest surface energy of 6 endings with the film's own formula, of 6 low-index faces that aren't polar, each in its smallest cell. In rev-vdW-DF2's tests of this slab with Cl, CO and an adatom, a finer k-mesh than the energies' moved an energy of adsorption by up to 0.02 eV (1.1%), a wider cell (where the site was the same) by 0.01 eV (0.6%), and more held layers by 0.07 eV (3.0%), where the percentages are of those energies' mean size. Its low work function can bring the program's warning of density in the vacuum, but 7.5 Å more vacuum moved the energies of NH₃, NH₂ and Br by at most 0.001 eV (0.1% of their binding). Vibrations are taken on a rigid slab, so by the reduced mass the stretch of a bond to one of its N, other than H's, can be a quarter or more too low.", "method": "Plane-wave PAW DFT in our DFT code. rev-vdW-DF2 made the structures and vibrations, from starts that learned potentials proposed, and r²SCAN+rVV10, optB88-vdW and RPBE are single points on those structures. optB88-vdW is close kin to rev-vdW-DF2, so their agreement shows little, and RPBE has no dispersion, so it binds large fragments too weakly. A star marks what is adsorbed. Each fragment is alone in its cell on a clean face, where a film that grows is crowded and rough. Energies are electronic, with no zero-point energy unless they say so. The slab is Hf40N40, with its lowest 40 atoms held, in a cell of 1.03 nm² by 25 Å, with a dipole correction. Its k-mesh is 2×2 shifted for structures and 3×3 for energies, which are extrapolated from a Gaussian smearing of 0.2 eV. Each energy had a search for lower electronic states. rev-vdW-DF2's also tested for a magnet, and the other methods have spin only where it found one. Wavenumbers are with the slab held still, so by the reduced mass the stretch of a bond to one of its atoms is too low, by up to about half where that atom is much the lighter. Reactants and products are each at their lowest found, and apart, from runs that aren't among those timed here. Atoms count as bonded within 1.22 times the sum of their covalent radii plus 0.1 Å, and hollows of different stacking aren't told apart.", "search": "The learned potential PET-MAD began 18 scans and 40 guesses with the bonds half made, and refined the lowest, which it also tried at 24 other places. Another learned potential climbed from 32 copies of the lowest tops. DFT tried 4 of the lowest paths, and a lower one may exist. Moves between sites and conformers are taken to be faster than the step. One calculator jumped between all these structures, which is the likely cause of any warning on its trajectory's energy.", "known_errors": ["Against 15 barriers of small molecules on Ru, Rh, Ir and NiAl, derived from measurements (three are those of functionals that match molecular beams, one of them RPBE), the mean absolute error was 0.41 eV (46% of the mean size) in rev-vdW-DF2, 0.50 (55%) in r²SCAN+rVV10, 0.35 (39%) in optB88-vdW and 0.16 (18%) in RPBE. On average rev-vdW-DF2 put the 7 from the gas 0.56 eV (77%) too low, the 5 splittings on the surface 0.29 eV (31%) too low and the 3 recombinations 0.28 eV (22%) too high. In rev-vdW-DF2, 29 differences between them of over 0.2 eV (0.87 on average) were 58% off, and 86% had the right sign. So rev-vdW-DF2 missed our pass mark (0.2 eV and 25%, with differences under 50% off and 85% right in sign). RPBE met it. Trends between faces are barely tested. No measured case had a halogen, a precursor or a large ligand, or was on Mo or a silicide.", "A random 162 steps were searched again on PET-MAD alone, about three times as hard and from another seed. In rev-vdW-DF2 its top was over 0.1 eV lower (about 14% of a typical barrier) in 24, and that much higher in 11. Only 10 of the lower ones were converged saddles that lead to the products, and those were at most 0.5 eV lower.", "As a test of the program alone, VASP made r²SCAN+rVV10 single points on the same structures for 1099 steps of smaller fragments without spin. Its barriers differed from our DFT code's by a mean 0.004 eV (0.6% of their mean size), and by at most 0.03."], "outcome": "The top is a saddle that was converged on DFT's forces, with a negative curvature along its mode. DFT relaxations from its two sides gave the structures before and after it. Those could stop at 0.05 eV/Å, so either may be a shelf and no true minimum.", "top_above_the_reactants_eV": {"rev-vdW-DF2": 1.14, "r²SCAN+rVV10": 1.24, "optB88-vdW": 1.12, "RPBE": 1.0, "range": "0.24 eV, 21% of their mean size (0.12 eV without RPBE)"}, "reaction_energy_eV": {"rev-vdW-DF2": 0.02, "r²SCAN+rVV10": -0.29, "optB88-vdW": -0.12, "RPBE": -0.01, "range": "0.31 eV, 282% of their mean size (0.31 eV without RPBE)", "signs": "too near zero to tell"}, "rates": {"about": "By transition-state theory, at kT/h over the highest in free energy of the top and the two sides, with no tunnelling, diffusion or count of equivalent paths. Where two fragments meet, a constant is per site, and is to be multiplied by both coverages. The adsorbate's atoms vibrate harmonically on a rigid slab, with imaginary modes and those under 50 cm⁻¹ raised to that, which understates the entropy of what is loosely bound.", "°C": [200, 300, 400], "forward": {"rev-vdW-DF2_zero_point_change_to_the_top_eV": -0.16, "rev-vdW-DF2_prefactor_over_the_top_at_300_°C_per_s": "1.8e+13", "log10_rate_constant_per_s": {"rev-vdW-DF2": [2.6, 4.6, 5.9], "r²SCAN+rVV10": [1.6, 3.7, 5.2], "optB88-vdW": [2.9, 4.8, 6.1], "RPBE": [4.2, 5.8, 7.0], "range": [2.6, 2.1, 1.8], "range_without_RPBE": [1.3, 1.1, 0.9]}}, "backward": {"rev-vdW-DF2_zero_point_change_to_the_top_eV": 0.02, "rev-vdW-DF2_prefactor_over_the_top_at_300_°C_per_s": "5.4e+13", "log10_rate_constant_per_s": {"rev-vdW-DF2": [1.5, 3.7, 5.2], "r²SCAN+rVV10": [-2.9, 0.1, 2.1], "optB88-vdW": [0.2, 2.6, 4.3], "RPBE": [2.7, 4.7, 6.0], "range": [5.6, 4.6, 3.9], "range_without_RPBE": [4.4, 3.6, 3.1]}}}, "in_rev-vdW-DF2": {"apart": {"cyclo[CH2CH2CHCHCH]*": "C to 1 Hf (×2)", "CpH*": "C to 1 Hf (×4); H to 1 Hf", "H*": "H to 1 Hf"}, "along_the_path": {"before": {"eV_against_the_top_on_the_structures_mesh": -0.86, "parting_C8–H10_Å": 1.13, "bonded": "C to 1 Hf"}, "top": {"eV_against_the_top_on_the_structures_mesh": 0.0, "parting_C8–H10_Å": 1.87, "bonded": "C to 1 Hf; H to 1 Hf"}, "after": {"eV_against_the_top_on_the_structures_mesh": -0.12, "parting_C8–H10_Å": 2.63, "bonded": "C to 1 Hf; H to 1 Hf"}}, "at_the_top": {"bonds_to_the_slab_Å": {"C3–Hf(s)": [2.5], "H10–Hf(s)": [1.96]}, "own_bonds_Å": {"C1–C3": 1.42, "C3–C5": 1.53, "C5–C8": 1.51, "C1–C11": 1.42, "C8–C11": 1.39}, "bader_charge_e": -0.76, "bader_charges_e": {"C1": -0.1, "C3": -0.27, "C5": 0.04, "C8": -0.01, "C11": -0.04}, "work_function_eV": {"clean": 2.87, "with_it": 3.02}, "d_band_centre_of_the_bonded_atoms_when_clean_eV": 1.44, "largest_move_of_a_slab_atom_Å": 0.15, "wavenumbers_cm-1": "489i 50 84 97 144 193 257 446 558 613 665 723 759 794 811 848 871 928 952 1030 1045 1066 1093 1220 1243 1296 1348 1376 1414 1468 2857 2961 3010 3040 3096 3136", "structure_Å": "C1 0.00 0.00 2.66; H2 -0.45 -0.98 2.50; C3 1.38 0.27 2.50; H4 2.12 -0.53 2.58; C5 1.62 1.58 3.25; H6 2.01 1.35 4.26; H7 2.33 2.28 2.78; C8 0.23 2.14 3.42; H9 0.02 3.05 3.98; H10 0.30 3.33 1.97; C11 -0.69 1.12 3.19; H12 -1.76 1.18 3.34; Hf(s) 1.35 0.36 0.00; Hf(s) 0.35 3.41 0.01"}}, "run_times": ["a search for a fragment's poses with the learned potential PET-MAD (92 atoms): 785 s on 16 vCPUs (Intel Xeon).", "a search for a step's saddles with the learned potential PET-MAD (92 atoms): 740 s on 16 vCPUs (AMD EPYC).", "rev-vdW-DF2 search for a saddle and its ends in our DFT code, with the learned potential PET-MAD choosing the steps, 2 runs (92 atoms): 637 to 4,079 s each on 16 vCPUs (AMD EPYC, Intel Xeon).", "rev-vdW-DF2 relaxation of a slab in our DFT code (80 atoms): 41 s on 16 vCPUs (AMD EPYC).", "rev-vdW-DF2 single point on a slab in our DFT code, with a search for lower electronic states, 3 runs (80 to 92 atoms): 50 to 641 s each on 16 vCPUs (AMD EPYC, Intel Xeon).", "r²SCAN+rVV10 single point on a slab in our DFT code, with a search for lower electronic states, 2 runs (80 to 92 atoms): 185 to 254 s each on 16 vCPUs (AMD EPYC).", "optB88-vdW single point on a slab in our DFT code, with a search for lower electronic states, 2 runs (80 to 92 atoms): 68 to 226 s each on 16 vCPUs (AMD EPYC, Intel Xeon).", "RPBE single point on a slab in our DFT code, with a search for lower electronic states, 2 runs (80 to 92 atoms): 60 to 119 s each on 16 vCPUs (AMD EPYC, Intel Xeon).", "searches for saddles and their ends with a learned potential, and not DFT (92 atoms): 23 s on one shared H100.", "rev-vdW-DF2 force constants of an adsorbate by finite differences in our DFT code, 2 runs (92 atoms): 773 to 1,712 s each on 16 vCPUs (AMD EPYC)."]}